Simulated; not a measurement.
{"series": "O between the atoms in GaAs, at each charge, as a scatterer of heat", "what_changes": "the charge", "about": "These values are gathered from the members' own records, and the series may have further members that aren't given here. A pair of members is compared in the methods that have both. The methods disagree on it if two put it in opposite orders, each by more than any stated margin, and it's otherwise too close to tell if one is within that margin. Signs are counted likewise. A percentage is null where the mean size is within the margin. Agreement between methods doesn't show that they're right.", "quantities": [{"quantity": "the thermal resistivity that 1e20 defects per cm³ add at 300 K, in m K/kW", "methods_and_checks": ["Each value is from VASP's force constants in that method, our T-matrix for one defect, and phono3py's Boltzmann equation, with our own sum over the three lowest branches. HSE06 and PBEsol take part of their force constants from r²SCAN, so the three aren't independent. Scattering by free carriers is left out, and for dopants that give them the measured added resistivity is typically four times r²SCAN's. For other impurities r²SCAN's is typically off by a factor of 1.6, either way. Both missed our pass mark of 1.5. Defects nearly always lower the conductivity, so the tally of signs says little here."], "members": [{"member": "a charge of 0", "note": "It's rough in r²SCAN, for a reason that its own record gives.", "r²SCAN": 9.67}, {"member": "a charge of −2", "r²SCAN": 19.3, "HSE06": 18.8, "PBEsol": 19.6}]}, {"quantity": "the fall in the conductivity, as a mean over directions, at 300 K with 1e20 defects per cm³, in per cent", "methods_and_checks": ["Each value is from VASP's force constants in that method, our T-matrix for one defect, and phono3py's Boltzmann equation, with our own sum over the three lowest branches. HSE06 and PBEsol take part of their force constants from r²SCAN, so the three aren't independent. Scattering by free carriers is left out, and for dopants that give them the measured added resistivity is typically four times r²SCAN's. For other impurities r²SCAN's is typically off by a factor of 1.6, either way. Both missed our pass mark of 1.5. Defects nearly always lower the conductivity, so the tally of signs says little here."], "members": [{"member": "a charge of 0", "note": "It's rough in r²SCAN, for a reason that its own record gives.", "r²SCAN": 29.4}, {"member": "a charge of −2", "r²SCAN": 45.4, "HSE06": 46.9, "PBEsol": 42.0}]}]}